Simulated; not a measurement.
{"formula": "LaBS3", "space_group": "Pna2_1", "property": "band gap under pressure", "method": {"name": "r²SCAN, from cells of slightly less and more volume with the shape and atoms relaxed, at 0 K", "program": "dft", "known_error": "In our tests of r²SCAN on nine mostly stiff crystals without moments, the gap's dE/d ln V was on average 1.0 eV from the measured one and its dE/dP 7 meV per GPa, though a soft crystal's error per GPa can be many times that."}, "notes": ["The remaining notes are on the crystal's structure and ground state.", "The gap in r²SCAN is typically 20 to 30% too narrow, by our tests."], "caution": "Some of these results are doubtful; see the notes after them.", "structure": {"cell": {"a": 7.805, "b": 6.04, "c": 9.033}, "sites": [["La", "4a", 0.1138, 0.0738, 0], ["B", "4a", 0.1479, 0.5939, 0.1719], ["S", "4a", 0.0052, 0.5896, 0.0149], ["S", "4a", 0.1719, 0.8347, 0.2917], ["S", "4a", 0.2034, 0.8659, 0.7037]], "relaxed_in": "r²SCAN", "starting_structure": "a guess, made by putting other elements into another crystal's structure, and relaxing or resizing it with learned potentials"}, "values": {"gap_slope_with_pressure_meV_per_GPa": null, "gap_slope_with_log_volume_eV": null, "least_direct_gap_slope_with_log_volume_eV": 0.46, "hydrostatic_bulk_modulus_GPa": 54.1}, "ground_state": {"method": "r²SCAN", "program": "dft", "energy_above_hull_meV_per_atom": 0, "band_gap_eV": 2.78, "magnetic_order": "none"}, "notes_on_the_results": {"notes": ["With 2% less and more volume (steps of 0.02 in ln V), and the shape and atoms relaxed, the pressure changes by +1.14 and −1.03 GPa, which is a bulk modulus of 54.1 GPa. Each 1% of volume changes a by 0.62%, b by 0.18% and c by 0.20%.", "The r²SCAN gap changes by −20 meV when squeezed and by +2 meV when stretched. Those make no single slope, as the bottom of the conduction bands moves to another k-point when squeezed. The squeezed side alone gives a dE/d ln V of 1.00 eV and the stretched side 0.12, and neither counts as a result.", "The least direct gap changes by −11 meV when squeezed and by +7 meV when stretched, so its dE/d ln V is 0.46 eV and its dE/dP is −8.5 meV per GPa.", "A slope of under 1 eV in the volume is within the method's error, so even its sign is unsure."]}, "run_times": {"this_property": ["r²SCAN relaxation in a fixed cell, 6 runs (20 atoms, 96 k-points): from 21 s (3 steps) to 42 s (4 steps) on 16 vCPUs (AMD EPYC), summing to 2.9 min.", "r²SCAN single point with band energies, 3 runs (20 atoms, 24 k-points, bands at 48 k-points): 17 to 22 s each on 16 vCPUs, summing to 57 s.", "Together these used 62 vCPU-minutes."]}}